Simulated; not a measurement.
{"formula": "Li5IrO5", "space_group": "C2/m", "property": "relaxed structure and formation energy", "method": {"name": "r²SCAN", "program": "our DFT code", "known_error": "On oxides and halides in our tests, it missed measured formation enthalpies by 0.07 eV per atom and volumes by 1% on average. Its competing phases and elements may have used any of our builds. Put on one zero, their energies agreed within 0.13 meV per atom in nine of ten, but about one magnetic run in fifty ended in another state."}, "notes": ["A learned potential took the relaxation's first steps, and DFT finished it. No distortion of lower symmetry was looked for, except any that an order of spins or orbitals brings, so the crystal may be unstable against one.", "The values with spin–orbit coupling rest on a further run, with no atom moved and the spins started along c. All the others leave it out. In our tests on six compounds, our DFT code and VASP differed by 0.01 eV per atom on average in the coupling's effect on the formation energy.", "The hull is built from a list of measured and predicted phases of these elements, in the same method. Most of those were relaxed by a learned potential and then loosely by DFT, which in a few left the potential's cell as it was.", "In our tests the cohesive energies of 22 transition metals missed by 0.4 eV per atom on average, and a compound carries its elements' errors in proportion.", "The states at the Fermi level are averaged over about 0.1 eV.", "A label such as Li1 counts that element's sites, in the structure's order.", "The formation energy is relative to bcc Li, fcc Ir and O₂ molecules.", "Our list of phases has no other structure of this formula, so none was compared.", "Without a U, r²SCAN can turn an insulating oxide or halide with moments into a metal.", "The magnetic orders were compared without spin–orbit coupling, which is strong on Ir, and can change which is lowest.", "r²SCAN can give a metal moments that are too large, or that the real one lacks, and can choose the wrong order."], "caution": "Some of these results are doubtful; see the notes after them.", "structure": {"cell": {"a": 9.621, "b": 3.885, "c": 5.764, "beta": 108.42}, "sites": [["Li", "2a", 0, 0, 0], ["Li", "4i", 0.2902, 0, 0.1565], ["Li", "4i", 0.3077, 0, 0.6391], ["Ir", "2c", 0, 0, 0.5], ["O", "2d", 0, 0.5, 0.5], ["O", "4i", 0.1466, 0, 0.3251], ["O", "4i", 0.1546, 0, 0.82]], "relaxed_in": "r²SCAN", "before_relaxation": {"source": "a calculated one, made by putting other elements into a structure from the Materials Project or the Crystallography Open Database and relaxing it with the learned potential PET-OMat", "space_group": "C2/m", "cell": {"a": 9.872, "b": 3.811, "c": 5.927, "beta": 108.29}, "sites": [["Li", "2a", 0, 0, 0], ["Li", "4i", 0.2832, 0, 0.1495], ["Li", "4i", 0.2989, 0, 0.6407], ["Ir", "2c", 0, 0, 0.5], ["O", "2d", 0, 0.5, 0.5], ["O", "4i", 0.1454, 0, 0.3239], ["O", "4i", 0.1536, 0, 0.8206]]}}, "values": {"formation_energy_eV_per_atom": -1.722, "energy_above_hull_meV_per_atom": 24, "cohesive_energy_eV_per_atom": 4.38, "band_gap_eV": 0.0, "states_at_fermi_level_per_eV_per_atom": 0.09, "unenhanced_sommerfeld_coefficient_mJ_per_K2_per_mol_of_atoms": 0.2, "density_g_per_cm3": 4.99, "volume_Å3_per_atom": 9.29, "magnetic_order": "antiferromagnetic", "kind_of_order_is_decided_in_this_method": true, "net_moment_μB_per_formula_unit": 0.0, "formation_energy_with_spin_orbit_eV_per_atom": -1.735, "band_gap_with_spin_orbit_eV": 0.0, "states_at_fermi_level_with_spin_orbit_per_eV_per_atom": 0.11, "dimensions_of_bonding": 3, "is_polar": false, "nearest_neighbours_Å": {"Li–O": 1.92, "Ir–O": 1.94}, "neighbours": {"Li1": "4 O (2 at 1.96 and 2 at 2.06 Å) [LiO₄ square, angles 86 to 94°]", "Li2": "5 O (4 at 1.92 to 2.01 and 1 at 2.34 Å) [LiO₅ square pyramid]", "Li3": "5 O at 1.98 to 2.24 Å [LiO₅ square pyramid]", "Ir": "6 O (2 at 1.94, 2 at 1.97 and 2 at 1.98 Å) [IrO₆ octahedron]", "O1": "2 Ir at 1.94 Å (180° apart) and 4 Li (2 at 2.24 and 2 at 2.34 Å)", "O2": "5 Li at 1.92 to 1.99 Å and 1 Ir at 1.98 Å", "O3": "5 Li (1 at 1.97, 2 at 2.01 and 2 at 2.06 Å) and 1 Ir at 1.97 Å"}, "shortest_distances_of_other_pairs_Å": {"Li–Li": 2.54, "Li–Ir": 2.81, "Ir–Ir": 3.89}, "lowest_mixture_of_other_formulas": [{"formula": "Li3IrO4", "space_group": "C2/m", "share_of_atoms": 0.727, "formation_energy_eV_per_atom": -1.658, "structure_is_from": "OQMD"}, {"formula": "Li2O", "space_group": "Fm-3m", "share_of_atoms": 0.273, "formation_energy_eV_per_atom": -1.982, "structure_is_from": "the Materials Project"}], "energy_above_that_mixture_meV_per_atom": 24}, "notes_on_the_results": {"notes": ["Through its 4 O, Li1 shares edges with 2 Li and 2 Ir, and corners with 12 Li (Li–O–Li 100 to 180°). Through its 5 O, Li2 shares edges with 6 Li and 2 Ir, and corners with 7 Li (Li–O–Li 98 to 180°) and 2 Ir. Through its 5 O, Li3 shares edges with 5 Li and 3 Ir, and corners with 9 Li (Li–O–Li 98 to 180°). Through its 6 O, Ir shares edges with 12 Li, and corners with 4 Li and 2 Ir (Ir–O–Ir 180°).", "The relaxed crystal is itself among the listed phases, one from OQMD.", "By the formula's charges, its Ir has four 5d electrons, and in an octahedron spin–orbit coupling usually leaves such an ion with no moment (J = 0). So the real crystal may well have no moments on Ir, and no order of them. In our tests K₂OsBr₆ and Ba₂YIrO₆ kept their moments even with the coupling, though both are really non-magnetic (Warzanowski et al., doi:10.1103/PhysRevB.108.125120, 2023; and Hammerath et al., arXiv:1707.06027, 2017)."]}, "run_times": {"relaxation_and_ground_state": ["The learned potential PET-MAD, first guess at the structure, which DFT may not use (11 atoms): 16 s on 4 vCPUs (AMD EPYC).", "Our DFT code, r²SCAN single point, 2 runs (11 atoms): 14 s (288 k-points, light settings) and 16 s (100 k-points, spin-polarised) on 4 vCPUs (Intel Xeon).", "Our DFT code, r²SCAN single point, 9 runs (spin-polarised): from 4 s (11 atoms, 288 k-points, light settings) to 29 s (22 atoms, 480 k-points) on 16 vCPUs, summing to 1.7 min.", "Our DFT code, r²SCAN relaxation, 3 runs (spin-polarised): from 21 s (11 atoms, 960 k-points, 5 steps) to 1.9 min (22 atoms, 480 k-points, 5 steps) on 16 vCPUs, summing to 2.8 min.", "Our DFT code, r²SCAN single point with band energies (22 atoms, 480 k-points, bands at 315 k-points, spin-polarised): 26 s on 16 vCPUs (AMD EPYC).", "Our DFT code, r²SCAN single point with density of states (22 atoms, 108 k-points, 864-point k-mesh for the density of states, spin-polarised): 34 s on 16 vCPUs (Intel Xeon).", "Our DFT code, r²SCAN+SOC single point with density of states (22 atoms, 108 k-points, 864-point k-mesh for the density of states): 44 s on 16 vCPUs (AMD EPYC).", "Together these used 1.7 vCPU-hours."]}}